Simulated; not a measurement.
{"formula": "SrCo6O11", "space_group": "P6_3/mmc", "property": "lattice thermal conductivity", "of": {"temperature_K": 600}, "method": {"name": "the phonons' Boltzmann equation with three-phonon, four-phonon and isotope scattering but none by spins, and wave-like tunnelling between branches, on forces from r²SCAN+U", "program": "The DFT code, phono3py 4.13 and FourPhonon 1.3, with our own scripts for the force constants", "known_error": "In our test of r²SCAN near 300 K on 44 crystals that are bonded in three dimensions, it lay typically 13% above single crystals' measured values and 50% above polycrystals', and one in ten was off by a factor of 2. None of those was a metal or a magnet, or held hydrogen."}, "notes": ["The crystal is taken as perfectly ordered, and any mixing of its elements on one kind of site, as in a solid solution, would usually lower the conductivity, and greatly if their masses differ widely.", "The conductivity is a mean over directions, for the perfect lattice as it is at 0 K, whether or not that survives to this temperature.", "The force constants were fitted to the forces in 20 randomly displaced supercells, with Born charges found by perturbation theory with PBEsol+U, on the crystal as relaxed in that, with a U of 3.32 eV on Co.", "The strongest bonds set the cubic forces' share, which says little of a loosely held atom.", "The carriers' medians are weighted by the heat that each mode carries, and that of the free path needn't be the product of the other two. These medians follow whichever modes still carry the heat, so more scattering can raise them.", "Branches are counted from the lowest at each wavevector.", "The phonons' mesh has 147 wavevectors, and a listed mode's share of the heat is that of all its equivalent wavevectors together. The modes nearest Γ also stand for the longer waves that the mesh misses, so their shares, and those of the lowest frequencies, depend on the mesh.", "Tunnelling between branches is in the conductivity, and is left out of the shares of the heat and of the medians.", "The grains' walls are taken to scatter every phonon. The values by axis within one grain have the bulk crystal's tunnelling.", "An element's sites are numbered in the order in which the structure lists them.", "The heat capacity and the diffusivity too are the vibrations' alone.", "Wavevectors q are in the reciprocal axes of the conventional cell.", "The remaining notes are on the crystal's structure and ground state.", "In our tests on oxides, the gap in r²SCAN with a U missed measured ones by 0.5 eV on average, and was about as often too wide as too narrow.", "r²SCAN+U can choose the wrong magnetic order, or give one to a crystal that really has none."], "structure": {"cell": {"a": 5.594, "c": 12.728}, "sites": [["Sr", "2c", "1/3", "2/3", 0.25], ["Co", "2d", "1/3", "2/3", 0.75], ["Co", "4e", 0, 0, 0.1498], ["Co", "6g", 0.5, 0, 0], ["O", "4f", "1/3", "2/3", 0.5781], ["O", "6h", 0.8574, 0.7148, 0.25], ["O", "12k", 0.176, 0.352, 0.0781]], "relaxed_in": "r²SCAN+U (U = 2.3 eV on Co)", "starting_structure": "a calculated one from the Materials Project"}, "values": {"conductivity_W_per_m_K": 6.0, "conductivity_by_axis_W_per_m_K": {"a": 6.7, "b": 6.7, "c": 4.6}, "isotopically_pure_conductivity_W_per_m_K": 6.1, "conductivity_in_100_nm_grains_W_per_m_K": 4.7, "conductivity_by_axis_within_one_100_nm_grain_W_per_m_K": {"a": 5.3, "b": 5.3, "c": 3.6}, "frequency_below_which_heat_is_carried_in_100_nm_grains_cm-1": {"50%": 114, "90%": 361}, "percent_of_heat_by_the_lowest_three_branches_in_100_nm_grains": 41, "lattice_thermal_diffusivity_mm2_per_s": 1.5, "isochoric_heat_capacity_MJ_per_m3_K": 3.92, "heat_carriers": {"median_free_path_nm": 22, "median_speed_km_per_s": 4.0, "median_lifetime_ps": 4.6, "percent_of_heat_capacity_that_carries_half_the_heat": 0.74}, "frequency_below_which_heat_is_carried_cm-1": {"50%": 86, "90%": 331}, "percent_of_heat_by_frequency_cm-1": {"0 to 50": 14, "50 to 100": 44, "100 to 150": 9, "150 to 200": 12, "200 to 250": 5, "250 to 300": 4, "300 to 350": 3, "350 to 400": 3, "400 to 450": 1, "over 450": 4}, "percent_of_heat_by_branch": {"1": 19, "2": 17, "3": 15, "4": 3, "5": 6, "6": 0, "7 to 108": 40}, "modes_that_carry_the_most_heat": [{"branch": 3, "at": "q = (1/7, 0, 0)", "equivalent_wavevectors": 6, "frequency_cm-1": 77, "speed_km_per_s": 7.3, "lifetime_ps": 11, "percent_of_heat": 10.1}, {"branch": 1, "at": "q = (1/7, 0, 1/3)", "equivalent_wavevectors": 12, "frequency_cm-1": 56, "speed_km_per_s": 4.1, "lifetime_ps": 11, "percent_of_heat": 5.3}, {"branch": 5, "at": "q = (1/7, 0, 1/3)", "equivalent_wavevectors": 12, "frequency_cm-1": 94, "speed_km_per_s": 6.3, "lifetime_ps": 4.5, "percent_of_heat": 5.2}, {"branch": 2, "at": "q = (1/7, 0, 0)", "equivalent_wavevectors": 6, "frequency_cm-1": 44, "speed_km_per_s": 4.3, "lifetime_ps": 16, "percent_of_heat": 5.1}, {"branch": 1, "at": "q = (1/7, 0, 0)", "equivalent_wavevectors": 6, "frequency_cm-1": 41, "speed_km_per_s": 4.1, "lifetime_ps": 18, "percent_of_heat": 5.0}, {"branch": 2, "at": "q = (1/7, 0, 1/3)", "equivalent_wavevectors": 12, "frequency_cm-1": 57, "speed_km_per_s": 4.2, "lifetime_ps": 8.5, "percent_of_heat": 4.3}, {"branch": 3, "at": "q = (0, 0, 1/3)", "equivalent_wavevectors": 2, "frequency_cm-1": 61, "speed_km_per_s": 6.8, "lifetime_ps": 10, "percent_of_heat": 2.7}, {"branch": 4, "at": "q = (1/7, 0, 1/3)", "equivalent_wavevectors": 12, "frequency_cm-1": 84, "speed_km_per_s": 3.9, "lifetime_ps": 6.7, "percent_of_heat": 2.0}], "heat_capacity_weighted_anharmonic_linewidth_percent_of_frequency": 2.0, "cubic_forces_at_classical_thermal_displacements_percent_of_harmonic": 17, "four_phonon_percent_of_heat_carrying_phonons_scattering": 10, "tunnelling_percent_of_conductivity": 12}, "ground_state": {"method": "r²SCAN+U", "program": "dft", "energy_above_hull_meV_per_atom": 40, "magnetic_order": "antiferromagnetic", "kind_of_order_is_decided_in_this_method": false}, "notes_on_the_results": {"notes": ["The forces are those of the antiferromagnetic state that was calculated, at 0 K. Its spins or orbitals then have less symmetry than the crystal, so the fit averages the force constants over their domains, and misses the harmonic forces by 0.8%. Heat that the spins carry is left out, and so is their scattering of phonons. That scattering would lower the lattice's part, above all where the spins are disordered. In our test at 300 K, MnF₂, MnO and MnTe, and NiO and Fe₂O₃ with a U, came out at 0.7 to 1.4 times their measured conductivities, but Cr₂O₃ at 3.4 times.", "The conductivity would be 12% higher without four-phonon scattering, and unchanged in the relaxation-time approximation.", "Our own correction for the longest sound waves, which phono3py's mesh samples poorly, gives 15% of the conductivity.", "Tunnelling isn't calculated again for the mean values without four-phonon scattering, with one isotope of each element and in grains, but is held at 0.69 W/(m K).", "By the fitted force constants, the lowest optical mode at Γ is 94 cm⁻¹, moving the atoms mostly perpendicular to c, with 65% of its kinetic energy on Co (55% on Co3 and 10% on Co2) and 35% on O (25% on O3); and the lowest mode of the waves that double the cell, at A, is 53 cm⁻¹, moving the atoms mostly perpendicular to c, with 56% of its kinetic energy on Co (30% on Co3 and 17% on Co2), 28% on O (16% on O3) and 17% on Sr.", "A separate calculation of its harmonic spectrum, by frozen waves, found no imaginary mode at its own wavevectors.", "The remaining notes are on the crystal's structure and ground state.", "Another structure of this formula, one from the Materials Project in space group P6_3/mmc, which starts out like the crystal and relaxes to a lower minimum, lies 15 meV per atom below the crystal."]}, "run_times": {"this_property": ["Drawing of randomly displaced supercells: 5 s on 4 vCPUs (AMD EPYC).", "r²SCAN+U single point, 20 runs (spin-polarised): from 5.4 min (288 atoms, 2 k-points) to 19 min (360 atoms, 2 k-points) on 16 vCPUs (AMD EPYC), summing to 3.5 h.", "r²SCAN+U single point, 4 runs (360 atoms, spin-polarised): from 17 min (2×2×2 k-mesh) to 32 min (12 k-points) on 32 vCPUs (AMD EPYC), summing to 1.8 h.", "PBEsol+U single point, 4 runs (72 atoms, spin-polarised): from 35 s (16 k-points) to 2.1 min (64 k-points) on 16 vCPUs (AMD EPYC), summing to 5.1 min.", "PBEsol+U search for the lowest filling of the orbitals (72 atoms, 4 k-points, spin-polarised, light settings): 3.7 min on 16 vCPUs (AMD EPYC).", "PBEsol+U relaxation (72 atoms, 36 k-points, spin-polarised, 6 steps): 2.1 min on 16 vCPUs (AMD EPYC).", "PBEsol+U single point with band energies, 2 runs (72 atoms, 60 k-points, spin-polarised): 4.4 min (bands at 34 k-points) and 5.2 min (bands at 69 k-points) on 16 vCPUs (AMD EPYC).", "PBEsol+U DFPT permittivity and Born charges with their ground state (72 atoms, 60 k-points, 240-point k-mesh for the field's response in a reduced basis, spin-polarised): 2.0 h on 32 vCPUs (Intel Xeon).", "phono3py and FourPhonon, phonon Boltzmann transport with three-phonon scattering and randomly sampled four-phonon processes, after a fit of force constants to given forces (36 atoms, 147 three-phonon q-points): 4.4 min on 16 vCPUs (AMD EPYC).", "Together these used 185 vCPU-hours."]}}